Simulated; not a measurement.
{"material": "amorphous Hf₉₁Sc₉ oxynitride with 29% N", "nominal_atomic_percent": {"Hf": 33.61, "N": 18.29, "O": 44.78, "Sc": 3.32}, "how_its_cells_were_made": "The learned potential PET-MAD-S 1.6 cooled 6 melts of about 102 atoms (starting temperature 4400 to 4500 K) at 96 to 300 K/ps, with its pressure corrected to DFT's, to 45% of their starting temperature, and then to 300 K in a few ps. VASP, in r²SCAN+rVV10 without spin, then relaxed each glass's atoms and volume at 0 K. Springs kept the hot anions from pairing. So fast a quench leaves more disorder than a real glass has, and the composition may really crystallise or unmix.", "cells": 6, "density": {"method": "The volume that VASP's r²SCAN+rVV10 gave after the learned potential's quench.", "known_error": "It was 4% from the measured density (root mean square) in 45 oxide glasses and dense films.", "g_per_cm3": 9.4}, "thermal_conductivity": {"method": "Calculated by the harmonic theory of Allen and Feldman, in r²SCAN+rVV10 without spin, by our plane-wave PAW DFT code. That relaxed each cell's atoms again at its volume, to 0.003 eV/Å, and found its force constants by perturbation theory, at 500 eV and Γ. They were interpolated to 4×4×4 wavevectors, with the long-ranged forces of the Born charges. A mode's diffusivity sums its couplings to the others by the heat flux, and we gave that sum's delta function a Gaussian's standard deviation of 1.1 to 1.2 meV, which is four spacings of the lower half of the modes. The modes have Bose–Einstein statistics, and the structure is frozen at every temperature. Anharmonicity, the long free paths of sound waves, any electrons' heat and a film's interfaces are left out.", "known_error": "It usually reads low, and it failed its check on films. For about 55 bulk oxide glasses at room temperature, it gave a median 0.8 of the measured value, and 0.65 to 1.1 for eight in ten. About a quarter of those were measured as diffusivities, which we multiplied by our own heat capacities. For 19 oxide and nitride films the median was 0.8 too, but that range was 0.5 to 1.6, and it predicted the changes between one laboratory's films no better than assuming none. In–Zn and In–Ga–Zn oxides read 0.45 to 0.75, and no oxide of Hf or Zr could be checked. Other temperatures are nearly unchecked, and the cold values can be much lower still, as Si₃N₄'s was at 100 K.", "numerical_tests": "In tests on three to fourteen oxide cells each, other k-points, a higher cutoff or HSE06 moved the value at 300 K by under 2%. Twice the atoms moved Al₂O₃'s by 2%, and SiO₂'s by −1 ± 8%. VASP's force constants, with our own sum, agreed within 3% in two cells.", "cautions": ["Some of these results are doubtful; see the notes after them."], "at_300_k_w_per_m_k": 0.828, "its_standard_error_over_the_cells": 0.02, "by_cell_at_300_k_w_per_m_k": {"1": 0.781, "2": 0.779, "3": 0.843, "4": 0.918, "5": 0.827, "6": 0.822}, "thermal_diffusivity_at_300_k_mm2_per_s": 0.333, "by_temperature_w_per_m_k": {"100 K": 0.408, "150 K": 0.559, "200 K": 0.677, "250 K": 0.765, "300 K": 0.828, "400 K": 0.909, "500 K": 0.953, "600 K": 0.98}, "notes_on_the_results": {"cautions": ["In cell 6, the Bragg reflections are near or over our limit for a glass, so there may be some crystalline order."]}}, "minimum_thermal_conductivity": {"method": "Cahill and Pohl's formula, for comparison, with the speeds of sound from Voigt's averages of VASP's r²SCAN+rVV10 elastic constants. For those a learned potential proposed how the ions follow a strain.", "known_error": "For about 75 oxides and nitrides, the value at 300 K was a median 1.0 times the measured one, and 0.7 to 1.6 for eight in ten. Such cells' Young's moduli average about a fifth under the measured ones, so the speeds are probably a tenth low.", "longitudinal_and_transverse_speeds_km_per_s": [4.94, 2.6], "at_300_k_w_per_m_k": 0.93, "at_high_temperature_w_per_m_k": 1.0}, "thermodynamics": {"method": "Our harmonic sums over the same r²SCAN+rVV10 modes of our DFT code, at constant volume.", "known_error": "They weren't checked against measurements. They leave out anharmonicity, expansion, the glass transition and the configurational entropy.", "heat_capacity_j_per_g_k": {"100 K": 0.113, "150 K": 0.167, "200 K": 0.209, "250 K": 0.241, "300 K": 0.265, "400 K": 0.295, "500 K": 0.312, "600 K": 0.323}, "vibrational_entropy_at_300_k_j_per_k_and_mole_of_atoms": 20.4, "zero_point_energy_mev_per_atom": 67.7}, "vibrations": {"method": "Our sums over the same harmonic r²SCAN+rVV10 modes and Allen–Feldman diffusivities of our DFT code, with the cells pooled. A participation ratio is 1 where all atoms share a mode's energy equally.", "known_error": "They weren't checked against measurements. In four cells of various glasses, VASP's wavenumbers agreed within about 5 cm⁻¹ (root mean square). So small a cell describes the lowest band poorly, and overstates a localised mode's participation ratio.", "columns": ["per cent of the modes", "their mean diffusivity in mm²/s", "per cent of the conductivity at 300 K", "their mean participation ratio at Γ", "per cent of the infrared intensity at Γ, by the Born charges of every cell"], "by_wavenumber_per_cm": {"0 to 50": [1.7, 0.809, 5.5, 0.2, 0.1], "50 to 100": [8.6, 0.458, 15.4, 0.25, 0.7], "100 to 150": [11.4, 0.382, 16.8, 0.26, 1.5], "150 to 200": [9.1, 0.336, 11.5, 0.3, 2.4], "200 to 250": [7.6, 0.232, 6.4, 0.32, 5.3], "250 to 300": [6.1, 0.227, 4.8, 0.28, 10.3], "300 to 350": [5.9, 0.279, 5.4, 0.29, 15.4], "350 to 400": [6.4, 0.309, 6.1, 0.31, 16.3], "400 to 450": [6.8, 0.329, 6.4, 0.32, 13.1], "450 to 500": [7.1, 0.335, 6.2, 0.32, 10.8], "500 to 550": [6.8, 0.309, 5.1, 0.29, 7.5], "550 to 600": [5.8, 0.295, 3.8, 0.28, 6.3], "600 to 650": [4.6, 0.268, 2.5, 0.27, 3.7], "650 to 700": [3.5, 0.303, 1.9, 0.28, 2.1], "700 to 750": [3.8, 0.263, 1.6, 0.23, 1.6], "750 to 800": [2.9, 0.173, 0.7, 0.14, 1.3], "800 to 850": [1.3, 0.095, 0.2, 0.08, 0.8], "850 to 900": [0.4, 0.053, 0.0, 0.03, 0.6], "900 to 950": [0.1, 0.043, 0.0, 0.01, 0.1]}}, "dielectric_response": {"method": "Perturbation theory in r²SCAN+rVV10 by our DFT code, on a shifted 2×2×2 mesh, with the ions' part from the harmonic modes at Γ. One soft mode can dominate that part in a cell, so these are medians over every cell.", "known_error": "These weren't themselves checked against measurements. In 356 oxide cells both constants were a median 2% above those of a method in VASP, whose static constant erred by about 25% against measured oxides. That one was 1.6 to 1.8 times too high for five of nine films with much La or Zr, and only 0.4 to 0.6 of the four highest measured constants, those of Nb₂O₅, SrTa₂O₆, LaLuO₃ and a bismuth borate.", "electronic_dielectric_constant": 5.32, "static_dielectric_constant": 22.5, "mean_born_charges_e": {"Hf": 4.88, "N": -3.23, "O": -2.63, "Sc": 3.84}}, "notes_on_the_results": {"remarks": ["1 of the 6 melts showed Bragg peaks at first, and ended amorphous only when cooled again, faster."]}, "run_times": ["r²SCAN+rVV10 relaxation, perturbation theory with a field and Allen–Feldman sums in our DFT code, 6 runs (100 to 103 atoms): 837 to 1,215 s each on 16 vCPUs (AMD EPYC)."]}